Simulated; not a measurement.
{"formula": "NaHgF4", "space_group": "C2/m", "property": "magnetic ordering temperature, exchange couplings and magnons", "method": {"name": "r²SCAN linear response, with a classical Monte Carlo", "program": "The DFT code and UppASD 6.0.2", "known_error": "Our tests had too few crystals with such spins to give its error."}, "notes": ["These values belong to the calculated collinear order, which may well not be the real one, and another order would have others.", "The spins are turned slightly, with all the electrons free to relax, and the energy is mapped on E = −Σ J e·e over pairs of unit vectors, so a positive J favours parallel spins.", "The response is on a k-mesh of 192 points, with 132 empty bands and a smearing of 0.05 eV.", "The Curie–Weiss temperature is much rougher than an ordering temperature, and can have the wrong sign where couplings compete.", "An element's sites are numbered as they come in the structure.", "The values leave out spin–orbit coupling.", "The remaining notes are on the crystal's structure and ground state.", "r²SCAN can choose the wrong magnetic order, or give one to a crystal that really has none."], "caution": "Some of these results are doubtful; see the notes after them.", "values": {"neel_temperature_K": null}, "structure": {"cell": {"a": 6.463, "b": 4.462, "c": 6.455, "beta": 114.85}, "sites": [["Na", "2a", 0, 0, 0], ["Hg", "2d", 0, 0.5, 0.5], ["F", "4i", 0.1464, 0, 0.3955], ["F", "4i", 0.4005, 0, 0.1509]], "relaxed_in": "r²SCAN", "starting_structure": "a calculated one from the Alexandria database"}, "ground_state": {"method": "r²SCAN", "program": "dft", "energy_above_hull_meV_per_atom": 34, "magnetic_order": "antiferromagnetic", "kind_of_order_is_decided_in_this_method": false}, "notes_on_the_results": {"notes": ["None of the figures below is given as a value, since its spins lie on molecules or small clusters, whose atoms turn together, and the model takes each atom for a spin of its own.", "In this calculation it is an insulator. Its spins are Hg 0.63 and F2 0.17 μB, with what they induce around them. The moment on F1 (0.16 μB) counts as induced, and not as a spin.", "The chief couplings in meV, each with the first atom's number of such neighbours and how their spins lie: Hg–F2 +103.8 (2 at 2.07 Å, parallel); F2–F2 +1.8 (1 at 2.75 Å, opposed), +0.29 (2 at 3.06 Å, opposed), +0.10 (4 at 3.93 Å, parallel), +8.9 (1 at 4.14 Å, parallel); Hg–Hg +0.40 (4 at 3.93 Å, parallel).", "All of one atom's couplings add up to: Hg +213, F2 +111 meV. In such a sum each counts as positive where it favours this order. The model fades them out between 7 and 14 Å, and each sum is of the faded ones, though the chief couplings are given whole. In the model, parallel spins lie 0.27 meV per spin above this order, with the structure held.", "In the model this order is stable against every small turn, so no spiral, canting or other order lies lower.", "In a classical Monte Carlo (UppASD) it is disordered even at a twenty-fifth of the 593 K of mean field, so no ordering temperature or magnons are given. Its couplings of over a twentieth of the strongest join the spins only into small groups. The Curie–Weiss temperature is +365 K for these classical spins.", "With the same couplings, quantum spins that all had one S would have mean-field and Curie–Weiss temperatures (S + 1)/S times as large as these classical ones. But the model's moments differ in size, and if the real spins do too, no such factor holds.", "The remaining notes are on the crystal's structure and ground state.", "The crystal lies 34 meV per atom above another structure of this formula, one built by analogy with a form of RbHgF₄, in space group I4/mcm.", "The magnetic order is undecided, since the lowest states are too close to rank with confidence.", "The gap depends on the order: in r²SCAN and on the same k-points, another state, with a net moment of 1.0 μB per formula unit, has a gap that is 0.12 eV narrower.", "At its size, the gap in r²SCAN is typically 20 to 40% too narrow, by our tests, and can be under half the real one."]}, "run_times": {"this_property": ["r²SCAN single point (12 atoms, 100 k-points, spin-polarised, light settings): 14 s on 4 vCPUs (Intel Xeon).", "r²SCAN single point with exchange couplings (12 atoms, 192 k-points, spin-polarised): 8.9 min on 16 vCPUs (Intel Xeon).", "UppASD, classical Heisenberg Monte Carlo temperature scan with the model's ground state and spin waves (6 spins and 1,206 couplings per cell, supercells of some thousands of spins): 7 s on 16 vCPUs (AMD EPYC).", "Together these used 2.4 vCPU-hours."]}}